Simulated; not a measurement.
{"formula": "ScRuRhIn", "space_group": "Pmmm", "property": "Mössbauer parameters", "of": {"nucleus": "99Ru"}, "method": {"name": "r²SCAN", "program": "dft", "known_error": "In our tests its isomer shifts missed 11 measured ones by 0.06 mm/s on average, of a range of 1.9."}, "notes": ["The parameters are for atoms at rest. Velocities are for the γ ray of 89.4 keV. The coupling is eQVzz, for the excited level's tabulated quadrupole moment Q of +231 mb (Stone, IAEA, INDC(NDS)-0833, 2021).", "The isomer shift is against Ru metal, from the density at the nucleus by a straight line that is fitted to the measured shifts of 11 sites. Four of those are complex ions, which we calculated in salts of our own choice. We haven't compared this nucleus's calculated couplings with measured ones.", "Spin–orbit coupling is left out, which can move the gradients at and beside In. In our tests it moved some heavy elements' by next to nothing, and Bi's in Bi₂Se₃ by over half."], "structure": {"cell": {"a": 3.282, "b": 4.444, "c": 4.467}, "sites": [["Sc", "1a", 0, 0, 0], ["Ru", "1f", 0.5, 0.5, 0], ["Rh", "1d", 0.5, 0, 0.5], ["In", "1g", 0, 0.5, 0.5]], "relaxed_in": "r²SCAN", "starting_structure": "a calculated one from the Alexandria database"}, "values": {"sites": {"Ru": {"isomer_shift_mm_per_s": -0.52, "quadrupole_coupling_mm_per_s": 0.29, "Vzz_1e21_V_per_m2": 3.69, "asymmetry": 0.49, "Vzz_axis": "along b"}}}, "ground_state": {"method": "r²SCAN", "program": "dft", "energy_above_hull_meV_per_atom": 1, "magnetic_order": "none"}, "notes_on_the_results": {"notes": ["By Löwdin's projections, Ru's d orbitals hold 7.62 electrons, and dxy + dx²−y² − (dxz + dyz)/2 − dz² is −0.11, with z along the axis of Vzz. These counts move charge from anions to cations, so they compare only between sites with like neighbours, and to about 0.03 electron. A positive imbalance makes Vzz more positive, but uneven p orbitals, which aren't counted, often outweigh it."]}, "run_times": {"this_property": ["r²SCAN single point with electric field gradients, 2 runs (4 atoms): 12 s (5,746 k-points) and 25 s (15,300 k-points) on 16 vCPUs (AMD EPYC).", "r²SCAN single point (4 atoms, 3,146 k-points): 29 s on 4 vCPUs (AMD EPYC).", "Together these used 12 vCPU-minutes."]}}